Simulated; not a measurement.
{"formula": "Be2(AsO4)(OH)·2H2O", "space_group": "P2_1/c", "property": "lattice thermal conductivity", "of": {"temperature_K": 300}, "method": {"name": "the phonons' Boltzmann equation with three-phonon, four-phonon and isotope scattering, and wave-like tunnelling between branches, on forces from r²SCAN+rVV10", "program": "The DFT code, phono3py 4.13 and FourPhonon 1.3, with our own scripts for the force constants", "known_error": "In our tests near 300 K, some in PBEsol, crystals that were too anharmonic for this method or had imaginary modes came out at 0.3 to 4 times the measured value."}, "notes": ["An element's sites are numbered in the order in which the structure lists them.", "Wavevectors q are in the reciprocal axes of the conventional cell.", "The remaining notes are on the crystal's structure and ground state.", "The gap in r²SCAN+rVV10 is typically 20 to 30% too narrow, by our tests."], "caution": "Some of these results are doubtful; see the notes after them.", "structure": {"cell": {"a": 6.441, "b": 11.032, "c": 9.048, "beta": 117.18}, "sites": [["Be", "4e", 0.0806, 0.1949, 0.0515], ["Be", "4e", 0.3195, 0.0774, 0.6257], ["H", "4e", 0.2059, 0.0189, 0.9858], ["H", "4e", 0.2177, 0.1891, 0.7785], ["H", "4e", 0.3008, 0.6585, 0.759], ["H", "4e", 0.3186, 0.5422, 0.8691], ["H", "4e", 0.4258, 0.0854, 0.1246], ["As", "4e", 0.0771, 0.6153, 0.2057], ["O", "4e", 0.0793, 0.7425, 0.6387], ["O", "4e", 0.086, 0.6171, 0.3945], ["O", "4e", 0.1693, 0.0456, 0.4292], ["O", "4e", 0.222, 0.1969, 0.6738], ["O", "4e", 0.2683, 0.1001, 0.0307], ["O", "4e", 0.319, 0.5403, 0.2326], ["O", "4e", 0.4114, 0.5993, 0.8383]], "relaxed_in": "r²SCAN+rVV10", "starting_structure": "a measured one from the Crystallography Open Database"}, "values": {"conductivity_W_per_m_K": null}, "ground_state": {"method": "r²SCAN+rVV10", "program": "dft", "energy_above_hull_meV_per_atom": 0, "magnetic_order": "none"}, "notes_on_the_results": {"notes": ["The conductivity isn't settled, since the calculation gives its phonons a mean width of 39.1% of their frequencies, counting none as over 100%, which is too wide for the method, whose limit is 8%. That width may be the method's error, since the crystal has stiff bonds, with phonons up to 3763 cm⁻¹, and where such bonds swing, as in a molecular ion, this method can overstate four-phonon scattering. Without four-phonon scattering, whose calculated rates are unsure once they are so high, the mean width would be 2.8%. The fitted force constants give no imaginary phonon.", "The mesh of phonons is too coarse for it. Much of the heat would pass by tunnelling between modes, which this method overestimates in a crystal of weakly bound layers, chains or molecules. The solution itself came to 1.19 W/(m K), as a mean over directions. That and the figures below may be far off, and count as no values. In our tests, crystals that were too anharmonic mostly came out at 0.4 to 0.9 times their measured conductivities, but CuI at 4 times. The force constants were fitted to the forces in 70 randomly displaced supercells, with Born charges found by perturbation theory with r²SCAN.", "By direction, the solution came to 1.00 W/(m K) along a, 1.16 along b and 1.30 along c, and its principal values are 1.00, 1.16 and 1.42. The lowest lies 4° from a. The lowest isn't settled, since much of it is tunnelling between modes, which this method overestimates across weakly bound layers or chains.", "The heat capacity is 2.21 MJ/(m³ K). In displacements as large as classical thermal motion's, the cubic forces are 18% of the harmonic ones. The strongest bonds set that figure, which says little of a loosely held atom. Over all the modes, most of which carry little heat, the phonons' widths are on average 39.1% of their frequencies, and would be 2.8% without four-phonon scattering. Four-phonon collisions make 62% of the scattering of those that carry the heat.", "Half of the heat is carried by phonons below 40 cm⁻¹, and nine tenths below 172, in a spectrum that reaches 3763 and whose widest gap runs from 1700 to 3122. Half is carried by free paths of over 12 nm, in modes that hold 0.12% of the heat capacity. Half is carried by phonons that are faster than 3.5 km/s, and half by those that live longer than 3.6 ps. These medians follow whichever modes still carry the heat, so more scattering can raise them.", "By frequency, 73% of the heat is carried below 50 cm⁻¹, and from there, in steps of 25 cm⁻¹, the shares are 7, 2, 2, 3, 2, 2, 2 and 1%, with 5% above 250. By branch, counted from the lowest at each wavevector, the first 6 carry 37, 21, 18, 3, 1 and 1%, and the other 174 together 19%.", "These are the 8 modes with the largest shares of the heat on this mesh of 75 wavevectors, each with its number of equivalent wavevectors, its frequency, speed and lifetime, and their joint share: branch 1 at q = (0, 0, 1/5), ×2, 28 cm⁻¹, 3.5 km/s, 18 ps, 22.7%; branch 3 at q = (0, 0, 1/5), ×2, 42 cm⁻¹, 4.7 km/s, 7.9 ps, 17.1%; branch 2 at q = (0, 1/3, 0), ×2, 40 cm⁻¹, 4.0 km/s, 3.9 ps, 8.8%; branch 2 at q = (0, 0, 1/5), ×2, 32 cm⁻¹, 3.6 km/s, 3.8 ps, 5.0%; branch 1 at q = (0, 1/3, 0), ×2, 29 cm⁻¹, 3.0 km/s, 1.9 ps, 2.5%; branch 1 at q = (1/5, 0, 1/5), ×2, 41 cm⁻¹, 3.2 km/s, 2.6 ps, 2.4%; branch 2 at q = (0, 1/3, 1/5), ×4, 40 cm⁻¹, 2.6 km/s, 1.6 ps, 2.3%; branch 2 at q = (1/5, 0, −1/5), ×2, 35 cm⁻¹, 3.9 km/s, 0.99 ps, 2.0%. The modes nearest Γ also stand for the longer waves that the mesh misses, so their shares, and those of the lowest frequencies, depend on the mesh. The four-phonon rates are sampled at random, so the lifetime and share of a mode that is scattered mostly that way can be far off.", "It would be 116% higher without four-phonon scattering, the same with one isotope of each element, and the same by relaxation times, which treat every collision as resisting the flow. Tunnelling between modes gives 76% of it, or 0.91 W/(m K), which is left out of the shares of the heat above. Our own correction for the longest sound waves, which phono3py's mesh samples poorly, gives 5% of the conductivity. In grains of 100 nm, whose walls scatter every phonon, it is 1.14 W/(m K), or 96% as much. That includes 0.91 W/(m K) of tunnelling, which was calculated again with the walls' scattering added to the modes' widths. Of the heat in those grains, tunnelling aside, half is carried below 41 cm⁻¹ and nine tenths below 200, and the lowest three branches carry 71%. Tunnelling isn't calculated again for the mean values without four-phonon scattering and with one isotope of each element, but is held at 0.91 W/(m K).", "By the fitted force constants, the lowest optical mode at Γ is 66 cm⁻¹, with 61% of its kinetic energy on O (25% on O7 and 13% on O1) and 33% on As; and the lowest mode of the waves that double the cell, at q = (1/2, 0, 0), is 33 cm⁻¹, with 57% of its kinetic energy on O (20% on O1) and 33% on As. Under 40 cm⁻¹ the fit can be off by tens of cm⁻¹, and can hide a weak instability. A mode can be low because its atoms are heavy, so these shares needn't show which atom is held most loosely.", "At 300 K its phonons are strongly damped. Heat then also shifts their frequencies, which is left out, and can change the value by a third or more. The widths and the four-phonon share may be too high, and the conductivity too low, since the crystal has stiff bonds, with phonons up to 3763 cm⁻¹, and where such bonds swing, as in a molecular ion, this method can overstate four-phonon scattering. Hydrogen's zero-point motion is large, and its effect on the force constants is left out. In our test, r²SCAN gave LiH 1.5 times its measured conductivity, and NaH 3 times a pressed pellet's.", "A separate calculation of its harmonic spectrum, by frozen waves, found no imaginary mode at its own wavevectors."]}, "run_times": {"this_property": ["Drawing of randomly displaced supercells: 10 s on 4 vCPUs (AMD EPYC).", "r²SCAN+rVV10 single point, 74 runs: from 5 s (180 atoms, 1 k-point) to 77 s (300 atoms, 4 k-points) on 16 vCPUs, summing to 35 min.", "r²SCAN DFPT permittivity and Born charges with their ground state (60 atoms, 20 k-points, further k-points of its own for the field's response): 28 s on 16 vCPUs (AMD EPYC).", "phono3py and FourPhonon, phonon Boltzmann transport with three-phonon scattering and randomly sampled four-phonon processes, after a fit of force constants to given forces (60 atoms, 75 three-phonon q-points): 25 min on 32 vCPUs (AMD EPYC).", "Together these used 23 vCPU-hours."]}}